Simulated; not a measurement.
{"formula": "PbO2", "space_group": "P2_1/m", "property": "magnetic ground state among collinear orders", "method": {"name": "r²SCAN+rVV10", "program": "dft", "known_error": "On insulators without a U in our tests, it told rightly whether a magnet has a net moment or is an antiferromagnet in 124 of 135, missed measured ordered moments by 0.4 μB on average, and gave an order to 9 of 22 that really have none. Its competing phases and elements may have used any of our builds. Put on one zero, their energies agreed within 0.13 meV per atom in nine of ten, but about one magnetic run in fifty ended in another state."}, "notes": ["The moments are spins alone, and a site's is that within a sphere whose radius is about 0.4 of its atom's shortest bond.", "A label such as O1 counts that element's sites, in the structure's order.", "The values with spin–orbit coupling rest on a further run, with no atom moved and the spins started along c. All the others leave it out.", "Where the moments lie on non-metals, the gap in r²SCAN+rVV10 can be far narrower than a hybrid functional's."], "caution": "Some of these results are doubtful; see the notes after them.", "structure": {"cell": {"a": 7.422, "b": 5.659, "c": 7.804, "beta": 112.05}, "sites": [["Pb", "2e", 0.1328, 0.25, 0.0331], ["Pb", "2e", 0.6525, 0.25, 0.15], ["Pb", "2e", 0.6878, 0.25, 0.6828], ["O", "2e", 0.066, 0.25, 0.5204], ["O", "2e", 0.2319, 0.25, 0.631], ["O", "4f", 0.0443, 0.5117, 0.1909], ["O", "4f", 0.3738, 0.0005, 0.0993]], "relaxed_in": "r²SCAN+rVV10", "starting_structure": "a calculated one from the Alexandria database"}, "values": {"magnetic_order": "antiferromagnetic", "kind_of_order_is_decided_in_this_method": true, "net_moment_μB_per_formula_unit": 0.0, "site_moments_μB": {"O1": [0.6, -0.6], "O2": [0.52, -0.52]}, "with_spin_orbit": {"sizes_of_spin_moments_μB": {"O": {"from": 0.0, "to": 0.6}}}, "without_it_on_the_same_k_points": {"sizes_of_spin_moments_μB": {"O": {"from": 0.0, "to": 0.6}}}, "list_of_orders": [{"order": "spins opposed in all of the O1–O1 pairs at 2.96 Å, none of the O2–O2 pairs at 5.84 Å and none at 6.32 Å", "energy_meV_per_magnetic_atom": -1.7}, {"order": "spins opposed in all of the O1–O1 pairs at 2.96 Å, all of the O2–O2 pairs at 5.84 Å and none at 6.32 Å", "energy_meV_per_magnetic_atom": -1.7}, {"order": "the ground state's order (spins opposed in all of the O1–O1 pairs at 2.96 Å, all of the O2–O2 pairs at 5.84 Å and all at 6.32 Å)", "energy_meV_per_magnetic_atom": -1.7}, {"order": "parallel spins", "energy_meV_per_magnetic_atom": 0}]}, "ground_state": {"method": "r²SCAN+rVV10", "program": "dft", "energy_above_hull_meV_per_atom": 147}, "notes_on_the_results": {"notes": ["By their coarse meshes of k-points, the list's energies can be several meV off.", "The crystal lies 147 meV per atom above another structure of this formula, a measured one (COD 9009091) in space group Pbcn.", "Spins are parallel out to 1.21 Å, and opposed in all of the O1–O1 pairs at 2.97 Å and in all of the O1–O2 pairs at 3.51 Å. The spins form alternating (010) layers, 2.8 Å apart.", "This is the lowest state found from 20 collinear starts. The list's distances and energies, per magnetic atom, are from rougher runs with fewer k-points, on the structure relaxed from parallel spins. With the two compared states relaxed and with the full k-points, this state lies 1.7 meV per magnetic atom below parallel spins. The list leaves out further states, from −1.6 up. The atoms that count as magnetic here are 1/3 of the O."]}}